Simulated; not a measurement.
{"material": "AlN with B on 16.7% of the cation sites, as a (0001) film at -1% biaxial strain", "series": ["AlN with 8 X on cation sites, in a cell of 48 formula units, as a film at -1% strain: the element X changes", "AlN with n B on cation sites, in a cell of 48 formula units, as a film at -1% strain: the number n changes", "AlN with 8 B on cation sites, in a cell of 48 formula units, as a film: the strain changes", "Wurtzites with 8 B on cation sites, in a cell of 48 formula units, as a film at -1% strain: the host changes"], "method": "Plane-wave PAW DFT in our DFT code, with static nuclei, in a neutral periodic cell of 48 formula units, Al40B8N48. Structures were searched with the learned potential PET-MAD, which also proposed the steps, and relaxed on r²SCAN+rVV10's forces at the k-point (¼, ¼, ¼). Values in r²SCAN, PBEsol and LDA are each relaxed again in that functional, on its own lattice, and HSE06's are single points on the r²SCAN+rVV10 structures. Energies, gaps and charges are taken on four k-points that include Γ, after a search for lower electronic states, which also tries spin in the main method, and in the others if the gap is narrow. A gap is between the last filled and the first empty level there, a defect's included. The smooth cutoff is centred at 570 eV, or 510 eV in HSE06. The film is a bulk cell with no surfaces, whose plane is held at this strain from the same composition's stress-free wurtzite phase (positive is tensile). Its height is free. The cations are in one fixed quasi-random arrangement. Coordinations are Hoppe's effective ones, with their weighted bond lengths. The layered structure is the wurtzite's own cell, relaxed with each column's mean buckling held at zero, so it needn't be a minimum. Two cells' levels are lined up by the mean electrostatic potential at their N atoms. There is no vibrational, surface or interface energy.", "known_errors": ["The checks against measurements give mean differences, for r²SCAN+rVV10 unless another method is named. Our marks were set beforehand. A value's is in brackets, and changes between compositions or stresses have to be within 50% of their size, with 80% going the right way.", "The lattice constant a, against AlScN and GaScN films: 0.8% off on 13 values (mark 1%); the changes are 31% off; 9 of 9 go the right way. This met our marks.", "The ratio c/a, against AlScN, AlBN, GaScN and ZnMgO films: 0.9% off on 20 values (mark 1.5%); the changes are 33% off; 12 of 12 go the right way. This met our marks.", "The HSE06 gap, against AlScN, AlBN, AlYN and ZnMgO films: 12% off on 13 values (mark 10%); the changes are 39% off; 7 of 8 go the right way. This missed our marks.", "The dopant's share past which rock salt is lower than wurtzite, against where it first appears in films: 33% off on 4 values (mark 25%). This missed our marks. It's 49% against 35 to 40% in AlScN, 37% against 58% in ZnMgO, and 19% against 30% in AlCrN.", "Other dopants weren't checked, nor the effects of vacancies or strain.", "VASP's r²SCAN+rVV10 differs by 1% on 7 energies (of 339 meV per formula unit on average).", "In undoped crystals, on 33 energies (of 350 meV per formula unit on average), the differences from the RPA are 3% for r²SCAN+rVV10, 5% for r²SCAN, 9% for PBEsol, 6% for LDA and 4% for HSE06.", "A doped cell's stress-free phases are searched twice, the second time harder. So a lower form may remain.", "Another quasi-random arrangement of the dopants changed 36 energies between phases by 5% on average, and 27 meV per formula unit at most."], "energy_over_the_wurtzite_phase_meV_per_formula_unit": {"layered hexagonal (held flat)": {"r²SCAN+rVV10": 402.7, "r²SCAN": 394.1, "PBEsol": 392.3, "LDA": 410.2, "HSE06": 397.9, "methods_agree_on_the_sign": "yes"}}, "lowest_of_these": {"r²SCAN+rVV10": "wurtzite", "r²SCAN": "wurtzite", "PBEsol": "wurtzite", "LDA": "wurtzite", "HSE06": "wurtzite"}, "changes": {"from": "AlN with B on 16.7% of the cation sites, as a (0001) film at 0% biaxial strain", "the layered hexagonal (held flat) phase's energy over the wurtzite phase's, in meV per formula unit": {"r²SCAN+rVV10": 38.4, "r²SCAN": 35.2, "PBEsol": 40.6, "LDA": 43.6, "HSE06": 37.0, "methods_agree_on_the_sign": "yes"}, "the wurtzite phase's gap, in eV": {"r²SCAN+rVV10": 0.16, "r²SCAN": 0.15, "PBEsol": 0.16, "LDA": 0.15, "HSE06": 0.15, "methods_agree_on_the_sign": "yes"}, "the wurtzite phase's last filled and first empty levels, in eV": {"HSE06": [-0.08, 0.07]}}, "phases": {"wurtzite": {"search": "PET-MAD relaxed 17 starts, of which 17 kept this phase, and r²SCAN+rVV10 refined 1.", "r²SCAN+rVV10": {"a_A": 2.988, "c_A": 4.871, "c_over_a": 1.63, "mean_u": 0.3791, "least_and_most_buckling_of_a_column_A": [0.51, 0.78], "volume_per_cation_site_A3": 18.83, "by_element": {"Al": {"coordination": 4.0, "bond_A": 1.867, "bader_charge_e": 2.5}, "B": {"coordination": 3.9, "bond_A": 1.639, "bader_charge_e": 2.2}, "N": {"coordination": 3.7, "bond_A": 1.804, "bader_charge_e": -2.45}}, "mean_stress_in_the_plane_GPa": -5.4}, "r²SCAN": {"a_A": 2.991, "c_A": 4.877}, "PBEsol": {"a_A": 2.995, "c_A": 4.878}, "LDA": {"a_A": 2.972, "c_A": 4.841}, "gap_eV": {"r²SCAN+rVV10": 5.15, "r²SCAN": 5.15, "PBEsol": 4.39, "LDA": 4.63, "HSE06": 5.91}}, "layered hexagonal (held flat)": {"r²SCAN+rVV10": {"a_A": 2.988, "c_A": 4.909, "c_over_a": 1.643, "mean_u": 0.5, "least_and_most_buckling_of_a_column_A": [0.0, 0.0], "volume_per_cation_site_A3": 18.98, "by_element": {"Al": {"coordination": 3.5, "bond_A": 1.815, "bader_charge_e": 2.51}, "B": {"coordination": 2.9, "bond_A": 1.48, "bader_charge_e": 2.29}, "N": {"coordination": 2.8, "bond_A": 1.699, "bader_charge_e": -2.48}}, "mean_stress_in_the_plane_GPa": -21.5}, "r²SCAN": {"a_A": 2.991, "c_A": 4.961}, "PBEsol": {"a_A": 2.995, "c_A": 4.878}, "LDA": {"a_A": 2.972, "c_A": 4.816}, "gap_eV": {"r²SCAN+rVV10": 3.76, "r²SCAN": 3.74, "PBEsol": 3.13, "LDA": 3.35, "HSE06": 4.47}, "last_filled_and_first_empty_levels'_shifts_from_the_wurtzite_phase_eV": {"HSE06": [1.01, -0.43]}}}, "r²SCAN+rVV10_structure_of_the_wurtzite_phase": {"cell_A": [[8.964, 0.0, 0.0], [0.0, 10.351, 0.0], [0.0, 0.0, 9.742]], "fractional_positions": {"Al": "0.9983 0.9981 0.0010; 0.1684 0.2526 0.0005; 0.9988 0.1718 0.2503; 0.1707 0.4237 0.2538; 0.0048 0.9995 0.5008; 0.1727 0.2498 0.5015; 0.9998 0.1662 0.7514; 0.1748 0.4243 0.7446; 0.9950 0.4983 0.0055; 0.1753 0.7461 0.9988; 0.9968 0.6641 0.2508; 0.1752 0.9116 0.2565; 0.0037 0.5019 0.4962; 0.1799 0.7432 0.4996; 0.0025 0.6661 0.7515; 0.1748 0.9103 0.7438; 0.3390 0.0000 0.0000; 0.4996 0.2504 0.9938; 0.3361 0.1641 0.2546; 0.4993 0.4282 0.2526; 0.4934 0.2544 0.5049; 0.3343 0.1700 0.7453; 0.3380 0.5054 0.9896; 0.5014 0.7483 0.0038; 0.4997 0.9095 0.2497; 0.4919 0.7449 0.4927; 0.4974 0.9131 0.7492; 0.8303 0.2490 0.0058; 0.6633 0.1732 0.2445; 0.6575 0.0031 0.4997; 0.8314 0.2526 0.4949; 0.6624 0.1691 0.7547; 0.8267 0.4157 0.7494; 0.6663 0.4996 0.0050; 0.8237 0.7516 0.0059; 0.8259 0.9155 0.2468; 0.6589 0.5004 0.4937; 0.8298 0.7515 0.4964; 0.6554 0.6604 0.7501; 0.8260 0.9171 0.7551", "B": "0.3354 0.9983 0.5028; 0.5005 0.4236 0.7446; 0.3399 0.6559 0.2529; 0.3384 0.5019 0.4935; 0.3410 0.6630 0.7450; 0.6648 0.0000 0.0029; 0.8332 0.4229 0.2564; 0.6678 0.6599 0.2572", "N": "0.0020 0.9958 0.1937; 0.1707 0.2539 0.1933; 0.0023 0.1691 0.4404; 0.1890 0.4255 0.4486; 0.0003 0.9943 0.6931; 0.1658 0.2536 0.6906; 0.9992 0.1671 0.9440; 0.1665 0.4213 0.9389; 0.9832 0.4910 0.2008; 0.1888 0.7370 0.1965; 0.0030 0.6725 0.4408; 0.1879 0.9206 0.4507; 0.9960 0.4994 0.6871; 0.1886 0.7338 0.6930; 0.9971 0.6700 0.9466; 0.1699 0.9148 0.9371; 0.3359 0.9981 0.1880; 0.4956 0.2605 0.1863; 0.3352 0.1473 0.4488; 0.4777 0.4243 0.4429; 0.3365 0.0021 0.6716; 0.4984 0.2729 0.6973; 0.3324 0.1654 0.9356; 0.5024 0.4177 0.9188; 0.3348 0.5189 0.1855; 0.5006 0.7287 0.2026; 0.3352 0.6445 0.4241; 0.4810 0.9212 0.4442; 0.3514 0.5105 0.6845; 0.4821 0.7409 0.6885; 0.3393 0.6691 0.9143; 0.5180 0.9224 0.9463; 0.6630 0.0025 0.1725; 0.8307 0.2724 0.1983; 0.6601 0.1711 0.4363; 0.8327 0.4204 0.4226; 0.6612 0.0021 0.6884; 0.8310 0.2485 0.6873; 0.6662 0.1486 0.9491; 0.8296 0.4143 0.9390; 0.6817 0.5082 0.2041; 0.8112 0.7404 0.1989; 0.6644 0.6676 0.4222; 0.8293 0.9211 0.4380; 0.6489 0.4910 0.6882; 0.8272 0.7475 0.6897; 0.6647 0.6641 0.9389; 0.8138 0.9250 0.9503"}}, "run_times": ["one phase's search with PET-MAD, and its r²SCAN+rVV10 relaxations in our DFT code (96 atoms): 140 s on 4 vCPUs (AMD EPYC).", "one phase's search with PET-MAD, and its r²SCAN+rVV10 relaxations in our DFT code (96 atoms): 214 s on 8 vCPUs (AMD EPYC).", "one phase's r²SCAN+rVV10 relaxations in our DFT code as a clamped film, with starts and steps from PET-MAD (96 atoms): 156 s on 4 vCPUs (AMD EPYC).", "one route's r²SCAN+rVV10 relaxations and elastic bands in our DFT code, with starts and steps from PET-MAD (96 atoms): 731 s on 8 vCPUs (AMD EPYC).", "r²SCAN+rVV10 single points in our DFT code, with a search for lower electronic states and Bader charges (96 atoms): 141 s on 16 vCPUs (AMD EPYC).", "the phases, bands and saddle relaxed again in r²SCAN, in our DFT code, with steps from PET-MAD (96 atoms): 513 s on 8 vCPUs (AMD EPYC).", "r²SCAN single points in our DFT code, with a search for lower electronic states (96 atoms): 33 s on 16 vCPUs (AMD EPYC).", "the phases, bands and saddle relaxed again in PBEsol, in our DFT code, with steps from PET-MAD (96 atoms): 404 s on 8 vCPUs (AMD EPYC).", "PBEsol single points in our DFT code, with a search for lower electronic states (96 atoms): 30 s on 16 vCPUs (AMD EPYC).", "the phases, bands and saddle relaxed again in LDA, in our DFT code, with steps from PET-MAD (96 atoms): 370 s on 8 vCPUs (AMD EPYC).", "LDA single points in our DFT code, with a search for lower electronic states (96 atoms): 21 s on 16 vCPUs (AMD EPYC).", "HSE06 single points in our DFT code, with a search for lower electronic states (96 atoms): 20 s on one H200."]}